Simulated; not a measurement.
{"formula": "RhPtIn2", "space_group": "P4/mmm", "property": "relaxed structure and formation energy", "method": {"name": "r²SCAN", "program": "our DFT code", "known_error": "On alloys and other crystals with few anions or none in our tests, it missed measured formation enthalpies by 0.05 eV per atom and volumes by 1.5% on average. Its competing phases and elements may have used any of our builds. Put on one zero, their energies agreed within 0.13 meV per atom in nine of ten, but about one magnetic run in fifty ended in another state."}, "notes": ["A learned potential took the relaxation's first steps, and DFT finished it. No distortion of lower symmetry was looked for, except any that an order of spins or orbitals brings, so the crystal may be unstable against one.", "The values with spin–orbit coupling rest on a further run, with no atom moved. All the others leave it out. In our tests on six compounds, our DFT code and VASP differed by 0.01 eV per atom on average in the coupling's effect on the formation energy.", "The hull is built from a list of measured and predicted phases of these elements, in the same method. Most of those were relaxed by a learned potential and then loosely by DFT, which in a few left the potential's cell as it was.", "In our tests the cohesive energies of 22 transition metals missed by 0.4 eV per atom on average, and a compound carries its elements' errors in proportion.", "The states at the Fermi level are averaged over about 0.1 eV.", "The formation energy is relative to fcc Rh, fcc Pt and tetragonal In.", "Our list of phases has no other structure of this formula, so none was compared."], "caution": "Some of these results are doubtful; see the notes after them.", "values": {"formation_energy_eV_per_atom": -0.495, "energy_above_hull_meV_per_atom": 75, "cohesive_energy_eV_per_atom": 4.47, "band_gap_eV": 0.0, "states_at_fermi_level_per_eV_per_atom": 0.34, "unenhanced_sommerfeld_coefficient_mJ_per_K2_per_mol_of_atoms": 0.8, "density_g_per_cm3": 12.86, "volume_Å3_per_atom": 17.03, "magnetic_order": "none", "formation_energy_with_spin_orbit_eV_per_atom": -0.476, "band_gap_with_spin_orbit_eV": 0.0, "states_at_fermi_level_with_spin_orbit_per_eV_per_atom": 0.34, "dimensions_of_bonding": 3, "is_polar": false, "nearest_neighbours_Å": {"Pt–In": 2.83, "Rh–In": 2.83}, "neighbours": {"Rh": "8 In at 2.83 Å and 4 Pt at 3.04 Å [cuboctahedron]", "Pt": "8 In at 2.83 Å and 4 Rh at 3.04 Å [cuboctahedron]", "In": "4 Rh at 2.83 Å, 4 Pt at 2.83 Å and 4 In at 3.04 Å [cuboctahedron]"}, "shortest_distances_of_other_pairs_Å": {"Rh–Rh": 3.68, "Pt–Pt": 3.68}, "lowest_mixture_of_other_formulas": [{"formula": "PtIn", "space_group": "P6_3/mmc", "share_of_atoms": 0.5, "formation_energy_eV_per_atom": -0.626, "structure_is_from": "OQMD"}, {"formula": "RhIn", "space_group": "Pm-3m", "share_of_atoms": 0.5, "formation_energy_eV_per_atom": -0.515, "structure_is_from": "the Materials Project"}], "energy_above_that_mixture_meV_per_atom": 75}, "structure": {"cell": {"a": 4.304, "c": 3.677}, "sites": [["Rh", "1a", 0, 0, 0], ["Pt", "1c", 0.5, 0.5, 0], ["In", "2e", 0, 0.5, 0.5]], "relaxed_in": "r²SCAN", "before_relaxation": {"source": "a calculated one from the Alexandria database", "space_group": "Cmmm", "cell": {"a": 6.115, "b": 7.052, "c": 3.257}, "sites": [["Rh", "2a", 0, 0, 0], ["Pt", "2b", 0.5, 0, 0], ["In", "4f", 0.25, 0.25, 0.5]]}}, "notes_on_the_results": {"notes": ["The crystal's relaxation moved far from the starting structure.", "The crystal's relaxation began in space group Cmmm with 4 atoms in the primitive cell, and ended within 0.03 Å of the higher symmetry of space group P4/mmm.", "No lower state came from starting with parallel or opposed spins."]}, "run_times": {"relaxation_and_ground_state": ["The learned potential PET-MAD, first guess at the structure, which DFT may not use (4 atoms): 12 s on 4 vCPUs (AMD EPYC).", "Our DFT code, r²SCAN single point, 11 runs: from 8 s (4 atoms, 512 k-points, light settings) to 26 s (8 atoms, 250 k-points, spin-polarised, light settings) on 4 vCPUs (Intel Xeon), summing to 2.4 min.", "Our DFT code, r²SCAN relaxation, 3 runs (4 atoms): from 14 s (576 k-points, spin-polarised, 12 steps) to 24 s (3,042 k-points, 5 steps) on 16 vCPUs (Intel Xeon), summing to 55 s.", "Our DFT code, r²SCAN relaxation, 2 runs (4 atoms, 504 k-points): 17 s (4 steps) and 26 s (8 steps) on 4 vCPUs (Intel Xeon).", "Our DFT code, r²SCAN single point with band energies (4 atoms, 686 k-points, bands at 291 k-points): 16 s on 4 vCPUs (Intel Xeon).", "Our DFT code, r²SCAN single point with density of states (4 atoms, 2,000 k-points): 19 s on 4 vCPUs (Intel Xeon).", "Our DFT code, r²SCAN+SOC single point with density of states (4 atoms, 2,000 k-points): 14 s on 16 vCPUs (Intel Xeon).", "Together these used 34 vCPU-minutes."]}}